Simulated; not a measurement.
{"formula": "NaInSe2", "space_group": "R-3m", "property": "an insulator's gap by self-consistent GW, the same whatever the starting functional", "method": {"name": "QSGW, starting from the crystal as relaxed in r²SCAN", "program": "VASP 6.6.1; our DFT code", "as_run": ["QSGW, by VASP on top of our DFT code's G₀W₀, on the structure that r²SCAN relaxed in our DFT code, without spin–orbit coupling or phonons. Starting from HSE06, the levels and orbitals are iterated in both G and the screening."], "by_quantity": ["band gap, least direct gap: QSGW"], "in_general": "Quasiparticle self-consistent GW iterates the levels and orbitals until they reproduce themselves, so it doesn't depend on the starting functional. Its screening lacks the attraction between electrons and holes and is too weak, so its gaps were 0.55 eV wider than measured ones on average over 154 crystals (Großmann and colleagues, 2025). Spin–orbit coupling and phonons, which both narrow gaps, are left out. Our DFT code calculates the first step and VASP the further cycles. Our own scripts extrapolate the first step in plane waves and k-points, add the cycles' change, corrected for their coarse mesh, and interpolate onto denser bands."}, "notes": ["QSGW, by VASP on top of our DFT code's G₀W₀, on the structure that r²SCAN relaxed in our DFT code, without spin–orbit coupling or phonons. Starting from HSE06, the levels and orbitals are iterated in both G and the screening."], "values": {"band_gap_by_QSGW_in_eV": 2.64, "least_direct_gap_by_QSGW_in_eV": 2.82}, "structure": {"cell": {"a": 3.997, "c": 20.88}, "sites": [["Na", "3a", 0, 0, 0], ["In", "3b", 0, 0, 0.5], ["Se", "6c", 0, 0, 0.2406]], "relaxed_in": "r²SCAN", "starting_structure": "a measured one from the Crystallography Open Database"}, "notes_on_the_results": {"notes": ["Band gap by QSGW: 2.64 eV, indirect, from a point near k = (0, 0.13, 1.04) to Γ. The least direct gap is 2.82 eV, at Γ. Here k is in the reciprocal axes of the conventional cell.", "Between the two edge states HSE06 gives a gap of 1.96 eV, one step of GW from it gives 2.43 and QSGW gives 2.64.", "Spin–orbit coupling narrows r²SCAN's gap by 0.04 eV, which isn't included."], "on_the_method": {"caveats": ["The numerical error is about ±0.13 eV, its largest part from interpolating between the mesh's k-points."], "uncertainty_of_the_calculation": {"band gap": "0.13 eV"}}}, "run_times": {"this_calculation": ["Our DFT code, G₀W₀@HSE06 quasiparticle energies with their ground state, 2 runs (4 atoms, 246 bands, 100 eV screening cutoff): 2.2 min (49 k-points) and 7.7 min (108 k-points) on 4 vCPUs (Intel Xeon).", "Our DFT code, G₀W₀@r²SCAN quasiparticle energies with their ground state, 4 runs (4 atoms, 4 k-points): from 6 s (246 bands, 100 eV screening cutoff) to 5.2 min (1,780 bands, 400 eV screening cutoff) on 4 vCPUs (Intel Xeon), summing to 6.8 min.", "Our DFT code, r²SCAN single point with band energies, 3 runs (4 atoms, 108 k-points): from 2 s (bands at 4 k-points) to 4 s (bands at 21 k-points) on 4 vCPUs, summing to 9 s.", "Our DFT code, r²SCAN+SOC single point with band energies (4 atoms, 108 k-points, with a search for the band edges over many further k-points): 21 s on 16 vCPUs (Intel Xeon)."]}}